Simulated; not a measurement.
{"formula": "CeNdGeCl2", "space_group": "P3m1", "property": "band gap", "method": {"name": "HSE06, without phonons or spin–orbit coupling", "program": "our DFT code", "known_error": "We have no test on such magnets, and in our tests on 44 magnetic insulators of 3d metals HSE06 missed the measured gap by 0.7 eV on average."}, "notes": ["Whether the gap is direct is judged in the zone of the magnetic cell, which is 4 times as large as the crystal's primitive cell and folds its bands.", "Real 4f levels can lie within the gap, and absorb light below it.", "The remaining notes are on the crystal's structure and ground state.", "Nd is calculated as trivalent, with its 4f electrons held in the core, so their moment and levels are left out. Its PAW file is pslibrary's, regenerated with an added f projector that was set by agreement with VASP.", "r²SCAN+rVV10 can choose the wrong magnetic order, or give one to a crystal that really has none."], "caution": "The crystal's structure or ground state is in some doubt; see the notes after the results.", "values": {"band_gap_eV": 0.57, "gap_type": "direct", "least_direct_gap_eV": 0.57}, "structure": {"cell": {"a": 4.295, "c": 8.934}, "sites": [["Ce", "1a", 0, 0, 0], ["Nd", "1b", "1/3", "2/3", 0.3776], ["Ge", "1c", "2/3", "1/3", 0.1897], ["Cl", "1a", 0, 0, 0.5481], ["Cl", "1b", "1/3", "2/3", 0.8304]], "relaxed_in": "r²SCAN+rVV10", "starting_structure": "a calculated one from the Open Quantum Materials Database"}, "ground_state": {"method": "r²SCAN+rVV10", "program": "our DFT code", "energy_above_hull_meV_per_atom": 0, "band_gap_eV": 0.13, "magnetic_order_without_the_4f_moments_of_Nd": "antiferromagnetic"}, "notes_on_the_results": {"notes": ["The remaining notes are on the crystal's structure and ground state.", "The crystal's relaxation moved far from the starting structure.", "r²SCAN leaves the 4f electron of trivalent Ce at the Fermi level, which can make an insulator a metal. A partly filled 4f shell has several states in r²SCAN, and a calculation can end in one that is up to 0.1 eV per atom above the lowest. Nd is really divalent in salts such as its diiodide, but is held trivalent here. So this crystal may really lie above a mixture that holds Nd²⁺."]}, "run_times": {"this_property": ["Our DFT code, HSE06 single point with band energies, 3 runs (20 atoms, 18 k-points, spin-polarised): from 12 min to 14 min (both of those: bands at 7 k-points) on 32 vCPUs (AMD EPYC), summing to 39 min.", "Our DFT code, PBEsol+U single point, 2 runs (20 atoms, 6 k-points, spin-polarised): 18 to 80 s each on 4 vCPUs (AMD EPYC).", "Our DFT code, PBEsol+U search for the lowest filling of the orbitals (20 atoms, 6 k-points, spin-polarised, light settings): 58 s on 4 vCPUs (AMD EPYC).", "Together these used 21 vCPU-hours."]}}